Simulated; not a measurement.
{"formula": "BaCa2MgSi2O8", "space_group": "P-3m1", "property": "refractive index and optical absorption", "method": {"name": "r²SCAN by independent particles, moved to HSE06's gap, without excitons, local fields, phonons or spin–orbit coupling", "program": "dft", "known_error": "In our tests on 54 crystals with direct gaps over 1.2 eV, it missed the refractive index measured below the gap by 3% on average, while Abbe numbers were about a quarter too high, and absorption near the edge was often only half the measured."}, "notes": ["The onsets share the error of HSE06's gap. In our tests on 19 crystals other than halides to which it gave over 6 eV, HSE06 missed the measured gap, mostly an edge of absorption, by 0.65 eV on average, and was usually too narrow.", "The remaining notes are on the crystal's structure and ground state.", "The gap in r²SCAN is typically 20 to 30% too narrow, by our tests."], "caution": "The crystal's structure or ground state is in some doubt; see the notes after the results.", "values": {"refractive_index_at_long_wavelengths": 1.75, "electronic_permittivity": 3.06, "refractive_index_at_589_nm": 1.77, "refractive_index_at_589_nm_by_polarisation": {"across c": 1.75, "along c": 1.8}, "birefringence_at_long_wavelengths": 0.044, "birefringence_at_589_nm": 0.045, "abbe_number": 58, "onset_of_direct_absorption_at_1_per_μm_eV": 6.94, "onset_above_band_gap_eV": 0.35, "onset_of_direct_absorption_at_10_per_μm_eV": 7.36, "direct_absorption_at_589_nm_per_μm": 0, "efficiency_of_an_ideal_solar_cell_0.5_μm_thick_by_direct_absorption_percent": 0.0}, "structure": {"cell": {"a": 5.433, "c": 6.773}, "sites": [["Ba", "1a", 0, 0, 0], ["Ca", "2d", "1/3", "2/3", 0.3449], ["Mg", "1b", 0, 0, 0.5], ["Si", "2d", "1/3", "2/3", 0.7773], ["O", "2d", "1/3", "2/3", 0.0147], ["O", "6i", 0.1754, 0.8246, 0.6769]], "relaxed_in": "r²SCAN", "starting_structure": "a calculated one from the Alexandria database"}, "ground_state": {"method": "r²SCAN", "program": "dft", "energy_above_hull_meV_per_atom": 18, "magnetic_order": "none"}, "notes_on_the_results": {"notes": ["Every transition is moved up by 0.91 eV, which makes the least direct gap 6.59 eV, as in HSE06. That is also its band gap.", "The transition across r²SCAN's least direct gap, at Γ, is forbidden or nearly so: its Kane energy 2|p|²/m is under 0.01 eV. The first transition at that point whose mean Kane energy is 1 eV or more lies 0.33 eV higher.", "Direct absorption that is under 1 per μm, but can still matter in a thick piece, begins at the least direct gap of 6.59 eV.", "Some polarisation reaches 1 per μm at 6.92 eV, and at 7.28 eV all of them do, a spread of 0.36 eV. By axis, it is first reached at 6.92 eV across c and 7.28 eV along c.", "Up to 14 eV, the mean ε₂, smoothed by 0.1 eV, has peaks of 4.5 at 9.5 eV and 3.8 at 11.1 eV.", "The remaining notes are on the crystal's structure and ground state.", "The crystal lies 18 meV per atom above another structure of this formula, a measured one (COD 1544333) in space group P-3."]}, "run_times": {"this_property": ["HSE06 single point with band energies (14 atoms, 36 k-points, bands at 4 k-points): 14 s on 16 vCPUs (AMD EPYC).", "r²SCAN single point with independent-particle optics (14 atoms, 100 k-points, 105 bands, k·p interpolation between the k-points): 36 s on 4 vCPUs (AMD EPYC).", "r²SCAN single point with independent-particle optics (14 atoms, 100 k-points, 1 k-point for the optics, 43 empty bands): 10 s on 4 vCPUs (AMD EPYC).", "Together these used 6.8 vCPU-minutes."]}}